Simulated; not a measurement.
{"series": "dissociative adsorption, as the reaction changes (crystal: GaN; face: (10-10); cover of the other sites: none; at two bonded surface atoms (bare B and bare N))", "what_changes": "the reaction", "about": "These values are gathered from the members' own records, and the series may have further members that aren't given here. A pair of members is compared in the methods that have both. The methods disagree on it if two put it in opposite orders, each by more than any stated margin, and it's otherwise too close to tell if one is within that margin. Signs are counted likewise. A percentage is null where the mean size is within the margin. Agreement between methods doesn't show that they're right.", "quantities": [{"quantity": "the barrier from the lowest earlier minimum on the surface to the saddle, in eV", "methods_and_checks": ["Plane-wave PAW DFT on slabs in the DFT code, with no zero-point terms. A learned potential proposed the structures, r²SCAN+rVV10 converged them, and any other method is a single point on those. This sort of step missed our check against measurements. Against 3 measured activation energies of hydrides' and HCl's sticking on Si(001) and Ge(001), with zero-point terms added and the lowest of our mechanisms for each, r²SCAN+rVV10 was off by 0.33 eV on average (98% of their mean size), and too low in each. On the same structures the error was 0.26 eV (77%) in HSE06-D3(BJ), 0.21 eV (62%) in rev-vdW-DF2, 0.19 eV (57%) in RPBE. An apparent activation energy of sticking is only a rough measure of the saddle's energy from the gas. RPBE has no dispersion term, so can put a state that dispersion binds, as it does a large adsorbed molecule, far too high. The methods' agreement is therefore also counted without it."], "members": [{"member": "Ga(CH₃)₃(g) → Ga(CH₃)₂* + CH₃*", "r²SCAN+rVV10": 0.87, "HSE06-D3(BJ)": 0.83, "rev-vdW-DF2": 0.82, "RPBE": 0.88, "ωB97M-V": 0.93}, {"member": "NH₃(g) → NH₂* + H*", "note": "Its own record lists a doubt.", "r²SCAN+rVV10": 1.78, "HSE06-D3(BJ)": 1.76, "rev-vdW-DF2": 1.66, "RPBE": 1.76, "ωB97M-V": 1.89}], "agreement": {"margin": 0.03, "all methods but RPBE": {"on_each_member's_sign": {"agree": 2, "disagree": 0}, "on_each_pair's_order": {"agree": 1, "disagree": 0}}, "all methods": {"on_each_member's_sign": {"agree": 2, "disagree": 0}, "on_each_pair's_order": {"agree": 1, "disagree": 0}}, "HSE06-D3(BJ) against r²SCAN+rVV10": {"on_each_member's_sign": {"agree": 2, "disagree": 0}, "on_each_pair's_order": {"agree": 1, "disagree": 0}, "mean_difference": -0.03, "mean_absolute_difference_as_percent_of_the_mean_size": 2.3, "mean_absolute_difference_in_changes_between_members_as_percent_of_their_mean_size": 2.2}, "rev-vdW-DF2 against r²SCAN+rVV10": {"on_each_member's_sign": {"agree": 2, "disagree": 0}, "on_each_pair's_order": {"agree": 1, "disagree": 0}, "mean_difference": -0.085, "mean_absolute_difference_as_percent_of_the_mean_size": 6.4, "mean_absolute_difference_in_changes_between_members_as_percent_of_their_mean_size": 7.7}, "ωB97M-V against r²SCAN+rVV10": {"on_each_member's_sign": {"agree": 2, "disagree": 0}, "on_each_pair's_order": {"agree": 1, "disagree": 0}, "mean_difference": 0.085, "mean_absolute_difference_as_percent_of_the_mean_size": 6.4, "mean_absolute_difference_in_changes_between_members_as_percent_of_their_mean_size": 5.5}, "RPBE against r²SCAN+rVV10": {"on_each_member's_sign": {"agree": 2, "disagree": 0}, "on_each_pair's_order": {"agree": 1, "disagree": 0}, "mean_difference": -0.005, "mean_absolute_difference_as_percent_of_the_mean_size": 1.1, "mean_absolute_difference_in_changes_between_members_as_percent_of_their_mean_size": 3.3}}}, {"quantity": "the largest rise on the whole way from the reactants to the products, any desorption included, in eV", "methods_and_checks": ["Plane-wave PAW DFT on slabs in the DFT code, with no zero-point terms. A learned potential proposed the structures, r²SCAN+rVV10 converged them, and any other method is a single point on those. This sort of step missed our check against measurements. Against 3 measured activation energies of hydrides' and HCl's sticking on Si(001) and Ge(001), with zero-point terms added and the lowest of our mechanisms for each, r²SCAN+rVV10 was off by 0.33 eV on average (98% of their mean size), and too low in each. On the same structures the error was 0.26 eV (77%) in HSE06-D3(BJ), 0.21 eV (62%) in rev-vdW-DF2, 0.19 eV (57%) in RPBE. An apparent activation energy of sticking is only a rough measure of the saddle's energy from the gas. RPBE has no dispersion term, so can put a state that dispersion binds, as it does a large adsorbed molecule, far too high. The methods' agreement is therefore also counted without it."], "members": [{"member": "Ga(CH₃)₃(g) → Ga(CH₃)₂* + CH₃*", "r²SCAN+rVV10": 0.87, "HSE06-D3(BJ)": 0.83, "rev-vdW-DF2": 0.82, "RPBE": 0.88, "ωB97M-V": 0.93}, {"member": "NH₃(g) → NH₂* + H*", "note": "Its own record lists a doubt.", "r²SCAN+rVV10": 1.78, "HSE06-D3(BJ)": 1.76, "rev-vdW-DF2": 1.66, "RPBE": 1.76, "ωB97M-V": 1.89}], "agreement": {"margin": 0.03, "all methods but RPBE": {"on_each_member's_sign": {"agree": 2, "disagree": 0}, "on_each_pair's_order": {"agree": 1, "disagree": 0}}, "all methods": {"on_each_member's_sign": {"agree": 2, "disagree": 0}, "on_each_pair's_order": {"agree": 1, "disagree": 0}}, "HSE06-D3(BJ) against r²SCAN+rVV10": {"on_each_member's_sign": {"agree": 2, "disagree": 0}, "on_each_pair's_order": {"agree": 1, "disagree": 0}, "mean_difference": -0.03, "mean_absolute_difference_as_percent_of_the_mean_size": 2.3, "mean_absolute_difference_in_changes_between_members_as_percent_of_their_mean_size": 2.2}, "rev-vdW-DF2 against r²SCAN+rVV10": {"on_each_member's_sign": {"agree": 2, "disagree": 0}, "on_each_pair's_order": {"agree": 1, "disagree": 0}, "mean_difference": -0.085, "mean_absolute_difference_as_percent_of_the_mean_size": 6.4, "mean_absolute_difference_in_changes_between_members_as_percent_of_their_mean_size": 7.7}, "ωB97M-V against r²SCAN+rVV10": {"on_each_member's_sign": {"agree": 2, "disagree": 0}, "on_each_pair's_order": {"agree": 1, "disagree": 0}, "mean_difference": 0.085, "mean_absolute_difference_as_percent_of_the_mean_size": 6.4, "mean_absolute_difference_in_changes_between_members_as_percent_of_their_mean_size": 5.5}, "RPBE against r²SCAN+rVV10": {"on_each_member's_sign": {"agree": 2, "disagree": 0}, "on_each_pair's_order": {"agree": 1, "disagree": 0}, "mean_difference": -0.005, "mean_absolute_difference_as_percent_of_the_mean_size": 1.1, "mean_absolute_difference_in_changes_between_members_as_percent_of_their_mean_size": 3.3}}}, {"quantity": "the saddle's energy from the gas, in eV", "methods_and_checks": ["Plane-wave PAW DFT on slabs in the DFT code, with no zero-point terms. A learned potential proposed the structures, r²SCAN+rVV10 converged them, and any other method is a single point on those. This sort of step missed our check against measurements. Against 3 measured activation energies of hydrides' and HCl's sticking on Si(001) and Ge(001), with zero-point terms added and the lowest of our mechanisms for each, r²SCAN+rVV10 was off by 0.33 eV on average (98% of their mean size), and too low in each. On the same structures the error was 0.26 eV (77%) in HSE06-D3(BJ), 0.21 eV (62%) in rev-vdW-DF2, 0.19 eV (57%) in RPBE. An apparent activation energy of sticking is only a rough measure of the saddle's energy from the gas. RPBE has no dispersion term, so can put a state that dispersion binds, as it does a large adsorbed molecule, far too high. The methods' agreement is therefore also counted without it."], "members": [{"member": "Ga(CH₃)₃(g) → Ga(CH₃)₂* + CH₃*", "r²SCAN+rVV10": -0.58, "HSE06-D3(BJ)": -0.72, "rev-vdW-DF2": -0.34, "RPBE": 0.91, "ωB97M-V": -0.57}, {"member": "NH₃(g) → NH₂* + H*", "note": "Its own record lists a doubt.", "r²SCAN+rVV10": 0.03, "HSE06-D3(BJ)": 0.03, "rev-vdW-DF2": 0.08, "RPBE": 0.64, "ωB97M-V": 0.17}], "agreement": {"margin": 0.03, "all methods but RPBE": {"on_each_member's_sign": {"agree": 1, "disagree": 0, "too_close_to_tell": 1}, "on_each_pair's_order": {"agree": 1, "disagree": 0}}, "all methods": {"on_each_member's_sign": {"agree": 0, "disagree": 1, "too_close_to_tell": 1}, "on_each_pair's_order": {"agree": 0, "disagree": 1}}, "HSE06-D3(BJ) against r²SCAN+rVV10": {"on_each_member's_sign": {"agree": 1, "disagree": 0, "too_close_to_tell": 1}, "on_each_pair's_order": {"agree": 1, "disagree": 0}, "mean_difference": -0.07, "mean_absolute_difference_as_percent_of_the_mean_size": 23.0, "mean_absolute_difference_in_changes_between_members_as_percent_of_their_mean_size": 23.0}, "rev-vdW-DF2 against r²SCAN+rVV10": {"on_each_member's_sign": {"agree": 1, "disagree": 0, "too_close_to_tell": 1}, "on_each_pair's_order": {"agree": 1, "disagree": 0}, "mean_difference": 0.145, "mean_absolute_difference_as_percent_of_the_mean_size": 47.5, "mean_absolute_difference_in_changes_between_members_as_percent_of_their_mean_size": 31.1}, "ωB97M-V against r²SCAN+rVV10": {"on_each_member's_sign": {"agree": 1, "disagree": 0, "too_close_to_tell": 1}, "on_each_pair's_order": {"agree": 1, "disagree": 0}, "mean_difference": 0.075, "mean_absolute_difference_as_percent_of_the_mean_size": 24.6, "mean_absolute_difference_in_changes_between_members_as_percent_of_their_mean_size": 21.3}, "RPBE against r²SCAN+rVV10": {"on_each_member's_sign": {"agree": 0, "disagree": 1, "too_close_to_tell": 1}, "on_each_pair's_order": {"agree": 0, "disagree": 1}, "mean_difference": 1.05, "mean_absolute_difference_as_percent_of_the_mean_size": 344.3, "mean_absolute_difference_in_changes_between_members_as_percent_of_their_mean_size": 144.3}}}, {"quantity": "the adsorption energy, in eV", "methods_and_checks": ["Plane-wave PAW DFT on slabs in the DFT code, with no zero-point terms. A learned potential proposed the structures, r²SCAN+rVV10 converged them, and any other method is a single point on those. This sort of step missed our check against measurements. Against 3 measured activation energies of hydrides' and HCl's sticking on Si(001) and Ge(001), with zero-point terms added and the lowest of our mechanisms for each, r²SCAN+rVV10 was off by 0.33 eV on average (98% of their mean size), and too low in each. On the same structures the error was 0.26 eV (77%) in HSE06-D3(BJ), 0.21 eV (62%) in rev-vdW-DF2, 0.19 eV (57%) in RPBE. An apparent activation energy of sticking is only a rough measure of the saddle's energy from the gas. RPBE has no dispersion term, so can put a state that dispersion binds, as it does a large adsorbed molecule, far too high. The methods' agreement is therefore also counted without it."], "members": [{"member": "Ga(CH₃)₃(g) → Ga(CH₃)₂* + CH₃*", "r²SCAN+rVV10": -1.46, "HSE06-D3(BJ)": -1.55, "rev-vdW-DF2": -1.16, "RPBE": 0.03, "ωB97M-V": -1.5}, {"member": "NH₃(g) → NH₂* + H*", "note": "Its own record lists a doubt.", "r²SCAN+rVV10": -1.75, "HSE06-D3(BJ)": -1.73, "rev-vdW-DF2": -1.58, "RPBE": -1.12, "ωB97M-V": -1.71}], "agreement": {"margin": 0.03, "all methods but RPBE": {"on_each_member's_sign": {"agree": 2, "disagree": 0}, "on_each_pair's_order": {"agree": 1, "disagree": 0}}, "all methods": {"on_each_member's_sign": {"agree": 1, "disagree": 0, "too_close_to_tell": 1}, "on_each_pair's_order": {"agree": 1, "disagree": 0}}, "HSE06-D3(BJ) against r²SCAN+rVV10": {"on_each_member's_sign": {"agree": 2, "disagree": 0}, "on_each_pair's_order": {"agree": 1, "disagree": 0}, "mean_difference": -0.035, "mean_absolute_difference_as_percent_of_the_mean_size": 3.4, "mean_absolute_difference_in_changes_between_members_as_percent_of_their_mean_size": 37.9}, "rev-vdW-DF2 against r²SCAN+rVV10": {"on_each_member's_sign": {"agree": 2, "disagree": 0}, "on_each_pair's_order": {"agree": 1, "disagree": 0}, "mean_difference": 0.235, "mean_absolute_difference_as_percent_of_the_mean_size": 14.6, "mean_absolute_difference_in_changes_between_members_as_percent_of_their_mean_size": 44.8}, "ωB97M-V against r²SCAN+rVV10": {"on_each_member's_sign": {"agree": 2, "disagree": 0}, "on_each_pair's_order": {"agree": 1, "disagree": 0}, "mean_difference": 0.0, "mean_absolute_difference_as_percent_of_the_mean_size": 2.5, "mean_absolute_difference_in_changes_between_members_as_percent_of_their_mean_size": 27.6}, "RPBE against r²SCAN+rVV10": {"on_each_member's_sign": {"agree": 1, "disagree": 0, "too_close_to_tell": 1}, "on_each_pair's_order": {"agree": 1, "disagree": 0}, "mean_difference": 1.06, "mean_absolute_difference_as_percent_of_the_mean_size": 66.0, "mean_absolute_difference_in_changes_between_members_as_percent_of_their_mean_size": 296.6}}}, {"quantity": "the reaction energy, in eV", "methods_and_checks": ["Plane-wave PAW DFT on slabs in the DFT code, with no zero-point terms. A learned potential proposed the structures, r²SCAN+rVV10 converged them, and any other method is a single point on those. This sort of step missed our check against measurements. Against 3 measured activation energies of hydrides' and HCl's sticking on Si(001) and Ge(001), with zero-point terms added and the lowest of our mechanisms for each, r²SCAN+rVV10 was off by 0.33 eV on average (98% of their mean size), and too low in each. On the same structures the error was 0.26 eV (77%) in HSE06-D3(BJ), 0.21 eV (62%) in rev-vdW-DF2, 0.19 eV (57%) in RPBE. An apparent activation energy of sticking is only a rough measure of the saddle's energy from the gas. RPBE has no dispersion term, so can put a state that dispersion binds, as it does a large adsorbed molecule, far too high. The methods' agreement is therefore also counted without it."], "members": [{"member": "Ga(CH₃)₃(g) → Ga(CH₃)₂* + CH₃*", "r²SCAN+rVV10": -1.21, "HSE06-D3(BJ)": -1.34, "rev-vdW-DF2": -0.99, "RPBE": 0.29, "ωB97M-V": -1.21}, {"member": "NH₃(g) → NH₂* + H*", "note": "Its own record lists a doubt.", "r²SCAN+rVV10": -1.25, "HSE06-D3(BJ)": -1.28, "rev-vdW-DF2": -1.13, "RPBE": -0.58, "ωB97M-V": -1.23}], "agreement": {"margin": 0.03, "all methods but RPBE": {"on_each_member's_sign": {"agree": 2, "disagree": 0}, "on_each_pair's_order": {"agree": 0, "disagree": 1}}, "all methods": {"on_each_member's_sign": {"agree": 1, "disagree": 1}, "on_each_pair's_order": {"agree": 0, "disagree": 1}}, "HSE06-D3(BJ) against r²SCAN+rVV10": {"on_each_member's_sign": {"agree": 2, "disagree": 0}, "on_each_pair's_order": {"agree": 0, "disagree": 1}, "mean_difference": -0.08, "mean_absolute_difference_as_percent_of_the_mean_size": 6.5, "mean_absolute_difference_in_changes_between_members_as_percent_of_their_mean_size": 250.0}, "rev-vdW-DF2 against r²SCAN+rVV10": {"on_each_member's_sign": {"agree": 2, "disagree": 0}, "on_each_pair's_order": {"agree": 1, "disagree": 0}, "mean_difference": 0.17, "mean_absolute_difference_as_percent_of_the_mean_size": 13.8, "mean_absolute_difference_in_changes_between_members_as_percent_of_their_mean_size": 250.0}, "ωB97M-V against r²SCAN+rVV10": {"on_each_member's_sign": {"agree": 2, "disagree": 0}, "on_each_pair's_order": {"agree": 0, "disagree": 0, "too_close_to_tell": 1}, "mean_difference": 0.01, "mean_absolute_difference_as_percent_of_the_mean_size": 0.8, "mean_absolute_difference_in_changes_between_members_as_percent_of_their_mean_size": 50.0}, "RPBE against r²SCAN+rVV10": {"on_each_member's_sign": {"agree": 1, "disagree": 1}, "on_each_pair's_order": {"agree": 1, "disagree": 0}, "mean_difference": 1.08, "mean_absolute_difference_as_percent_of_the_mean_size": 88.2, "mean_absolute_difference_in_changes_between_members_as_percent_of_their_mean_size": 2075.0}}}]}